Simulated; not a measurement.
{"formula": "Cu2GeTe0.733Se2.267", "space_group": "Imm2", "property": "random alloy", "of": {"alloy": "Cu2Ge(Te1-xSex)3", "x": 0.756}, "method": {"name": "r²SCAN+rVV10 on a special quasirandom cell of 90 atoms, at 0 K and without the entropy of mixing", "program": "The DFT code, and icet 4.0 for the arrangement", "known_error": "We have no test on such alloys, and in our tests on eight alloys of two metals, the mixing energy missed the measured or fitted one by 17 meV per atom on average, and by 48 in Cu–Au."}, "notes": ["Neither end member was found to have moments, and the cell was calculated without spin.", "The distances are means over each shared site's 4 nearest atoms.", "Te is spread evenly over 2 kinds of site, though real atoms may prefer one."], "structure": {"cell": {"a": 4.05, "b": 11.89, "c": 5.595}, "sites": [["Cu", "4d", 0, 0.3324, 0], ["Ge", "2a", 0, 0, 0.029], [{"Te": 0.244, "Se": 0.756}, "2b", 0, 0.5, 0.2527], [{"Te": 0.244, "Se": 0.756}, "4d", 0, 0.1709, 0.2655]], "relaxed_in": "r²SCAN+rVV10", "starting_structure": "one between the relaxed Cu2GeTe3 and Cu2GeSe3, both begun in the structure of Cu2GeTe3, which is a calculated one from the Materials Project"}, "values": {"mixing_energy_meV_per_atom": 10.7, "interaction_parameter_eV_per_shared_site": 0.116, "formation_energy_eV_per_atom": -0.226, "density_g_per_cm3": 5.82, "volume_Å3_per_atom": 22.45, "volume_above_vegards_law_percent": 0.0, "mean_nearest_neighbour_distances_Å": {"Cu–Te": 2.53, "Cu–Se": 2.39, "Ge–Te": 2.62, "Ge–Se": 2.44}}, "ground_state": {"method": "r²SCAN+rVV10", "program": "dft", "energy_above_hull_meV_per_atom": 24}, "notes_on_the_results": {"notes": ["Among measured and predicted phases the hull is of Cu5Ge2Se7 (C2), Cu3GeTe4 (I-42m) and GeTe (R-3m), and lies 13 meV per atom below the end members in this structure, from which the mixing energy is taken.", "The mixing energy takes the end members on the cell's own k-points, and would be 10.6 meV per atom with them on their usual meshes. In our tests on small cells of metals, the k-points left errors of up to 4 meV per atom in the mixing energy.", "The structure is the supercell's average, in Cu2GeTe3's symmetry, and the atoms lie up to 0.24 Å from its sites. A learned potential took the relaxation's first steps, and DFT finished it.", "The formation energy is relative to fcc Cu, diamond Ge, trigonal Se and trigonal Te."]}, "run_times": {"this_property": ["r²SCAN+rVV10 single point, 5 runs (6 atoms): from 8 s (192 k-points, light settings) to 68 s (560 k-points) on 4 vCPUs, summing to 2.2 min.", "r²SCAN+rVV10 relaxation (6 atoms, 240 k-points, 5 steps): 16 s on 4 vCPUs (AMD EPYC 9R45).", "r²SCAN+rVV10 single point with band energies, 3 runs (6 atoms, 320 k-points): from 16 s (bands at 19 k-points) to 39 s (bands at 233 k-points) on 4 vCPUs (Intel Xeon), summing to 73 s.", "r²SCAN+rVV10 single point with band energies (6 atoms, 320 k-points, bands at 712 k-points): 4 s on one H100 GPU.", "r²SCAN+rVV10 single point with density of states (6 atoms, 135 k-points, 1,080-point k-mesh for the density of states): 29 s on 4 vCPUs (Intel Xeon 6975P-C).", "r²SCAN+rVV10+SOC single point with density of states (6 atoms, 135 k-points, 1,080-point k-mesh for the density of states): 1.7 min on 4 vCPUs (Intel Xeon 6975P-C).", "r²SCAN+rVV10+SOC single point with band energies (6 atoms, 135 k-points, bands at 11 k-points): 41 s on 4 vCPUs (Intel Xeon 6975P-C).", "The learned potential PET-MAD, first guess at the structure, which DFT may not use (6 atoms): 15 s on 4 vCPUs (AMD EPYC).", "r²SCAN+rVV10 single point, 7 runs (6 atoms): from 11 s (64 k-points, spin-polarised) to 25 s (648 k-points) on 4 vCPUs (AMD EPYC), summing to 98 s.", "r²SCAN+rVV10 single point, 3 runs: from 26 s (6 atoms, 900 k-points) to 7.5 min (90 atoms, 60 k-points) on 16 vCPUs (AMD EPYC), summing to 8.4 min.", "r²SCAN+rVV10 relaxation, 2 runs: 13 s (6 atoms, 320 k-points, 6 steps) and 3.1 min (90 atoms, 2×2×2 k-mesh, 7 steps) on 16 vCPUs (AMD EPYC).", "r²SCAN+rVV10 single point with band energies, 2 runs (6 atoms, 360 k-points): 13 s (bands at 249 k-points) and 26 s (bands at 960 k-points) on 16 vCPUs (AMD EPYC).", "r²SCAN+rVV10 single point with band energies, 3 runs (6 atoms): from 5 s (15 k-points, bands at 4 k-points) to 14 s (360 k-points, bands at 21 k-points) on 4 vCPUs (AMD EPYC), summing to 30 s.", "The learned potential PET-MAD, relaxations of the shaken end members, with the choice of their supercell (90 atoms): 41 s on 4 vCPUs (Intel Xeon).", "HSE06 single point with band energies, 3 runs (6 atoms, bands at 4 k-points): from 15 s (15 k-points) to 36 s (135 k-points) on 16 vCPUs (AMD EPYC), summing to 80 s.", "icet and the learned potential PET-MAD, search for a special quasirandom structure, and its relaxation to start DFT from (90 atoms): 40 s on 4 vCPUs (Intel Xeon).", "r²SCAN+rVV10+SOC single point with band energies (6 atoms, 15 k-points, bands at 4 k-points): 14 s on 4 vCPUs (AMD EPYC).", "Together these used 4.4 vCPU-hours and 4 s of an H100.", "Of these, the runs added for a random alloy's supercell (methods run: r²SCAN+rVV10, a learned potential, HSE06, r²SCAN+rVV10+SOC) used 4.2 vCPU-hours and 4 s of an H100.", "A calculation may also rest on runs that weren't added for it.", "Its runs, timed or not, include those on its pure end members."]}}